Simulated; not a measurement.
{"formula": "Ba2ScPuS6", "space_group": "P2_1/c", "property": "electric field gradients and quadrupole couplings", "method": {"name": "r²SCAN+rVV10", "program": "dft", "known_error": "In our tests on 74 crystals, none a known magnet or with a U, 83 quadrupole couplings lay typically 10% from the measured ones, but small ones can be far off, and in four salts with nearly degenerate d orbitals Fe's Mössbauer splittings were mostly 1.6 to 3 times too large."}, "notes": ["The gradients are for atoms at rest. Vzz is the tensor's principal value of largest size. A coupling is the size of eQVzz/h, for the isotope's tabulated quadrupole moment Q (Stone, IAEA, INDC(NDS)-0833, 2021). A site's number counts its element's sites in the structure's order.", "Spin–orbit coupling is left out, which can move the gradients at and beside Pu. In our tests it moved some heavy elements' by next to nothing, and Bi's in Bi₂Se₃ by over half.", "The gradients are those of the magnetic state, whose order, uneven filling of the orbitals or slight distortion can give a site a gradient or an asymmetry that the structure's symmetry forbids. Where it makes a site's atoms differ, the largest is given. An NQR line leaves out the hyperfine field of that order, which would split it.", "The remaining notes are on the crystal's structure and ground state.", "A partly filled 5f shell has several states in r²SCAN, and a calculation can end in one that is up to 0.1 eV per atom above the lowest, with another gap and another ranking of the magnetic orders.", "r²SCAN puts the filled 5f levels of plutonium too high and the empty ones too low, so the real gap may be much wider than r²SCAN's.", "r²SCAN+rVV10 can choose the wrong magnetic order, or give one to a crystal that really has none."], "caution": "Some of these results are doubtful; see the notes after them.", "structure": {"cell": {"a": 7.073, "b": 7.169, "c": 12.292, "beta": 124.96}, "sites": [["Ba", "4e", 0.2379, 0.0491, 0.7488], ["Sc", "2a", 0, 0, 0], ["Pu", "2d", 0.5, 0, 0.5], ["S", "4e", 0.1713, 0.2108, 0.4632], ["S", "4e", 0.255, 0.7075, 0.465], ["S", "4e", 0.3171, 0.0073, 0.2482]], "relaxed_in": "r²SCAN+rVV10", "starting_structure": "a calculated one from the Alexandria database"}, "values": {"sites": {"Ba": {"Vzz_1e21_V_per_m2": -3.99, "asymmetry": 0.9, "isotope": "137Ba", "quadrupole_coupling_size_MHz": 22.8, "highest_NQR_line_MHz": 12.8}, "Sc": {"Vzz_1e21_V_per_m2": 0.35, "asymmetry": 0.17, "Vzz_axis": "towards a neighbouring S", "isotope": "45Sc", "quadrupole_coupling_size_MHz": 1.88, "highest_NQR_line_MHz": 0.402}, "Pu": {"Vzz_1e21_V_per_m2": null}, "S1": {"Vzz_1e21_V_per_m2": 2.21, "asymmetry": 0.57, "isotope": "33S", "quadrupole_coupling_size_MHz": 3.71, "highest_NQR_line_MHz": 1.95}, "S2": {"Vzz_1e21_V_per_m2": 2.22, "asymmetry": 0.76, "isotope": "33S", "quadrupole_coupling_size_MHz": 3.72, "highest_NQR_line_MHz": 2.03}, "S3": {"Vzz_1e21_V_per_m2": 2.24, "asymmetry": 0.14, "isotope": "33S", "quadrupole_coupling_size_MHz": 3.76, "highest_NQR_line_MHz": 1.88}}}, "ground_state": {"method": "r²SCAN+rVV10", "program": "dft", "energy_above_hull_meV_per_atom": 68, "magnetic_order": "antiferromagnetic"}, "notes_on_the_results": {"notes": ["In 10²¹ V/m², Vzz comes out as −2.15 (asymmetry 0.30) at Pu. That isn't given as a value, since the f shell may be partly filled, and this calculation can't be relied on for which of its orbitals are filled.", "Where the asymmetry is near 1, Vzz's sign and axis say little.", "The remaining notes are on the crystal's structure and ground state.", "The ground state's moments on plutonium are the spins alone, without the orbital moments that spin–orbit coupling brings. The real moments on plutonium, and their order, may be quite different, or they may vanish."]}, "run_times": {"this_property": ["r²SCAN+rVV10 single point with electric field gradients (40 atoms, 48 k-points, spin-polarised): 3.8 min on 16 vCPUs (Intel Xeon)."]}}